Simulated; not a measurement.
{"formula": "Cu2HgIn2S5", "space_group": "Cm", "property": "point defect", "of": {"defect": "Hg vacancy"}, "method": {"name": "HSE06 supercell at one k-point, with the atoms held where r²SCAN left them after a search in PBEsol, and corrected for its size", "program": "VASP 6.6.1, with our DFT code for the band gap and the permittivities, our DFT code for the step to the valence-band top, and pydefect 0.10.1 for the correction", "known_error": "This sort of defect wasn't checked systematically, but donors' levels deeper than 0.1 eV were 0.3 eV from measured ones on average, and anion vacancies' 0.5 eV; those tests had no host whose gap r²SCAN closes. Any check of this hybrid's levels against measurement, here or in the notes, used r²SCAN's step from the supercell's highest filled level to the valence-band top. None was repeated with the hybrid's own step, which is used here. That step is calculated in our DFT code, and is taken to be the same in VASP."}, "notes": ["Charges from +2 to −2 were calculated, in a supercell of 50 atoms whose images lie 9.7 Å apart. There, at one mean-value k-point, away from Γ, VASP relaxed 32 defect structures with PBEsol, and then, with r²SCAN, the best at each charge that the defect held. A relaxation stops, often at its first step in the second functional, once it is predicted to gain under 4 meV more in the first or 8 meV in the second, and that gain is counted. One that runs out of steps may have up to 50 meV left. The size correction (after Kumagai and Oba) uses a static permittivity of 13.9 to 15.8 by axis, from our DFT code's perturbation theory with r²SCAN. That functional gives this crystal next to no gap, so the permittivity is a rough one, from a coarse k-mesh that avoids the points of high symmetry.", "At a charge of 0 or above, the vacancy's holes can bond the anions around it in many ways. So further starting structures brought those anions together, or moved one towards the empty site. The most promising new structures, if any, were also relaxed in r²SCAN, and count where it finds them clearly lower. A still lower one isn't ruled out.", "The remaining notes are on the crystal's structure and ground state.", "r²SCAN puts Cu's and Ag's filled d levels too high, so such a compound's gap is typically 0.6 to 1.1 eV too narrow, and can close."], "caution": "Some of these results are doubtful; see the notes after them.", "structure": {"cell": {"a": 20.693, "b": 3.966, "c": 5.594, "beta": 105.4}, "sites": [["Cu", "2a", 0, 0, 0], ["Cu", "2a", 0.1904, 0, 0.1943], ["Hg", "2a", 0.4031, 0, 0.4162], ["In", "2a", 0.5949, 0, 0.6054], ["In", "2a", 0.7924, 0, 0.8068], ["S", "2a", 0.0946, 0, 0.3321], ["S", "2a", 0.2857, 0, 0.526], ["S", "2a", 0.4997, 0, 0.7936], ["S", "2a", 0.6939, 0, 0.9818], ["S", "2a", 0.9012, 0, 0.1216]], "relaxed_in": "r²SCAN", "starting_structure": "a calculated one, made by putting other elements into a structure from the Materials Project or the Crystallography Open Database and relaxing it with the learned potential PET-OMat"}, "values": {"host_band_gap_eV": 0.74, "stable_charges": [0, -1, -2], "further_charges_may_be_stable": true, "transition_levels": [{"charges": "0/-1", "above_valence_band_eV": null, "below_conduction_band_eV": null}, {"charges": "-1/-2", "above_valence_band_eV": null, "below_conduction_band_eV": null}]}, "ground_state": {"method": "r²SCAN", "program": "our DFT code", "energy_above_hull_meV_per_atom": 13, "magnetic_order": "none"}, "notes_on_the_results": {"notes": ["VASP then ran HSE06 on four of the defect's structures and on the perfect cell, with the atoms held. Those are the states that were stable in r²SCAN or might become so, and the hybrid hasn't tested any other charge. The valence-band top is the perfect cell's highest level, moved by HSE06's own step from its k-point to the true top, and the gap of 0.7 eV is HSE06's by our DFT code. Spin–orbit coupling is left out, and may narrow that gap by up to a few tenths of an eV. The step from the perfect cell's highest filled level to the valence-band top is 0.43 eV, by two HSE06 runs in our DFT code on r²SCAN's structures: the perfect supercell at its one k-point, and the crystal's own cell on a k-mesh. Having only one k-point shifts that level, usually downwards through the exact exchange, and counting the step from it cancels that error.", "A hybrid can put a charge's structures and spins in another order than r²SCAN does, and tends to favour bonds between anions. So any other one that r²SCAN had relaxed was to be repeated too, if by r²SCAN's differences of energy it would come within 0.2 eV of being stable in HSE06, within 0.5 eV at a charge that HSE06 hadn't yet run, or within 0.8 eV where it has more such bonds than r²SCAN's choice. None came so near.", "As the Fermi level rises through the gap, the defect's charge goes from 0 to −1, then −2. (0/−1) isn't settled: at a charge of 0, a further hole may well be held like the one before it, but this method can't show by how much. It isn't known whether the defect can turn positive.", "At a charge of −2, its 4 nearest S (at first 2.49 to 2.66 Å away) move about 0.2 Å inwards. At a charge of −1, with one unpaired electron and 72% of the atoms' spin on two Cu and one S, its 4 nearest S (at first 2.49 to 2.66 Å away) move by 0.1 to 0.3 Å inwards.", "These further numbers aren't settled. By HSE06's own states, at 0, −1 and −2, (0/−1) lies 0.09 eV inside the valence band.", "Separate calculations, on this crystal or similar ones, suggest that, at a charge of −2, the vacancy may have a lower structure than this search found, in which an atom of another element has left its own site for the empty one. So the values that this is estimated to change most aren't given, and others may be off by some tenths of an eV. The other values and notes are for the structures that were found, which may persist behind a barrier that wasn't calculated."]}, "run_times": {"this_property": ["Our DFT code, r²SCAN single point (10 atoms, 40 k-points): 10 s on 4 vCPUs (AMD EPYC).", "Our DFT code, HSE06 single point with band energies, 2 runs (10 atoms, 100 k-points): 4.4 min (bands at 1 k-point) and 7.2 min (bands at 5 k-points) on 16 vCPUs (AMD EPYC).", "Our DFT code, HSE06 single point (10 atoms, 100 k-points): 3.1 min on 16 vCPUs (AMD EPYC).", "Our DFT code, r²SCAN single point with band energies (10 atoms, 100 k-points, bands at 4 k-points): 22 s on 4 vCPUs (AMD EPYC).", "Our DFT code, r²SCAN DFPT permittivity and Born charges with their ground state (10 atoms, 48 k-points): 2.5 min on 16 vCPUs (AMD EPYC).", "Our DFT code, r²SCAN DFPT Γ-point phonons with their ground state (10 atoms, 48 k-points): 17 min on 16 vCPUs (AMD EPYC).", "pydefect, finite-size charge corrections, 35 runs: 2 to 3 s each on 4 vCPUs, summing to 73 s.", "Our DFT code, HSE06 single point of the perfect supercell for the step to the valence-band top (50 atoms, 1 k-point): 48 s on 16 vCPUs (Intel Xeon).", "Our DFT code, HSE06 single point with band edges for the step to the valence-band top (10 atoms, 105 k-points): 87 s on 16 vCPUs (Intel Xeon).", "Its runs, timed or not, include those on the perfect crystal, and the semilocal search for the defect's structures."]}}